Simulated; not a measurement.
{"formula": "CsRbHfF6", "space_group": "P-31c", "property": "relaxed structure and formation energy", "method": {"name": "r²SCAN", "program": "dft", "known_error": "On oxides and halides in our tests, it missed measured formation enthalpies by 0.07 eV per atom and volumes by 1% on average. Its competing phases and elements may have used any of our builds. Put on one zero, their energies agreed within 0.13 meV per atom in nine of ten, but about one magnetic run in fifty ended in another state."}, "notes": ["A learned potential took the relaxation's first steps, and DFT finished it. No distortion of lower symmetry was looked for, except any that an order of spins or orbitals brings, so the crystal may be unstable against one.", "The values with spin–orbit coupling rest on a further run, with no atom moved. All the others leave it out.", "The hull is built from a list of measured and predicted phases of these elements, in the same method. Most of those were relaxed by a learned potential and then loosely by DFT, which in a few left the potential's cell as it was.", "In our tests the cohesive energies of 22 transition metals missed by 0.4 eV per atom on average, and a compound carries its elements' errors in proportion.", "The formation energy is relative to bcc Cs, bcc Rb, hcp Hf and F₂ molecules.", "Our list of phases has no other structure of this formula, so none was compared.", "The gap of a halide in r²SCAN is typically 25 to 35% too narrow, by our tests."], "values": {"formation_energy_eV_per_atom": -3.668, "energy_above_hull_meV_per_atom": 41, "cohesive_energy_eV_per_atom": 5.12, "band_gap_eV": 7.5, "gap_is_direct": true, "least_direct_gap_eV": 7.5, "density_g_per_cm3": 4.09, "volume_Å3_per_atom": 23.05, "magnetic_order": "none", "formation_energy_with_spin_orbit_eV_per_atom": -3.666, "band_gap_with_spin_orbit_eV": 7.49, "least_direct_gap_with_spin_orbit_eV": 7.49, "dimensions_of_bonding": 3, "is_polar": false, "nearest_neighbours_Å": {"Hf–F": 2.01, "Rb–F": 2.81, "Cs–F": 3.01}, "neighbours": {"Cs": "6 F at 3.01 Å [CsF₆ octahedron, angles 83 to 97°]", "Rb": "6 F at 2.81 Å", "Hf": "6 F at 2.01 Å [HfF₆ octahedron]", "F": "1 Hf at 2.01 Å, 1 Rb at 2.81 Å and 1 Cs at 3.01 Å"}, "shortest_distances_of_other_pairs_Å": {"Rb–Hf": 3.9}, "lowest_mixture_of_other_formulas": [{"formula": "Cs2HfF6", "space_group": "P-3m1", "share_of_atoms": 0.5, "formation_energy_eV_per_atom": -3.718, "structure_is_from": "the Materials Project"}, {"formula": "Rb2HfF6", "space_group": "P-3m1", "share_of_atoms": 0.5, "formation_energy_eV_per_atom": -3.701, "structure_is_from": "the Materials Project"}], "energy_above_that_mixture_meV_per_atom": 41}, "structure": {"cell": {"a": 6.755, "c": 10.501}, "sites": [["Cs", "2b", 0, 0, 0], ["Rb", "2c", "1/3", "2/3", 0.25], ["Hf", "2d", "2/3", "1/3", 0.25], ["F", "12i", 0.0852, 0.4222, 0.6432]], "relaxed_in": "r²SCAN", "before_relaxation": {"source": "a calculated one from the Alexandria database", "space_group": "P-31c", "cell": {"a": 6.904, "c": 9.881}, "sites": [["Cs", "2b", 0, 0, 0], ["Rb", "2c", "1/3", "2/3", 0.25], ["Hf", "2d", "2/3", "1/3", 0.25], ["F", "12i", 0.089, 0.4253, 0.637]]}}, "notes_on_the_results": {"notes": ["No moments survive from a start with parallel spins.", "The band gap is direct, at Γ."]}, "run_times": {"relaxation_and_ground_state": ["The learned potential PET-MAD, first guess at the structure, which DFT may not use (18 atoms): 16 s on 4 vCPUs (AMD EPYC).", "r²SCAN single point, 3 runs (18 atoms): from 13 s (18 k-points) to 33 s (144 k-points) on 4 vCPUs (Intel Xeon), summing to 71 s.", "r²SCAN relaxation, 2 runs (18 atoms, 24 k-points): 8 s (2 steps) and 31 s (7 steps) on 4 vCPUs.", "r²SCAN single point with band energies, 2 runs (18 atoms, 24 k-points): 8 s (bands at 9 k-points) and 27 s (bands at 24 k-points) on 4 vCPUs.", "r²SCAN+SOC single point with band energies (18 atoms, 18 k-points, bands at 7 k-points): 9 s on 16 vCPUs (AMD EPYC).", "Together these used 13 vCPU-minutes."]}}